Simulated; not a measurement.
{"formula": "YScPdAu", "space_group": "F-43m", "property": "relaxed structure and formation energy", "method": {"name": "r²SCAN", "program": "our DFT code", "known_error": "On alloys and other crystals with few anions or none in our tests, it missed measured formation enthalpies by 0.05 eV per atom and volumes by 1.5% on average. Its competing phases and elements may have used any of our builds. Put on one zero, their energies agreed within 0.13 meV per atom in nine of ten, but about one magnetic run in fifty ended in another state."}, "notes": ["A learned potential took the relaxation's first steps, and DFT finished it. No distortion of lower symmetry was looked for, except any that an order of spins or orbitals brings, so the crystal may be unstable against one.", "The values with spin–orbit coupling rest on a further run, with no atom moved. All the others leave it out. In our tests on six compounds, our DFT code and VASP differed by 0.01 eV per atom on average in the coupling's effect on the formation energy.", "The hull is built from a list of measured and predicted phases of these elements, in the same method. Most of those were relaxed by a learned potential and then loosely by DFT, which in a few left the potential's cell as it was.", "In our tests the cohesive energies of 22 transition metals missed by 0.4 eV per atom on average, and a compound carries its elements' errors in proportion.", "The states at the Fermi level are averaged over about 0.1 eV.", "Our list of phases has no other structure of this formula, so none was compared."], "values": {"formation_energy_eV_per_atom": -0.855, "energy_above_hull_meV_per_atom": 78, "cohesive_energy_eV_per_atom": 4.77, "band_gap_eV": 0.0, "states_at_fermi_level_per_eV_per_atom": 0.7, "unenhanced_sommerfeld_coefficient_mJ_per_K2_per_mol_of_atoms": 1.64, "density_g_per_cm3": 8.85, "volume_Å3_per_atom": 20.5, "magnetic_order": "none", "formation_energy_with_spin_orbit_eV_per_atom": -0.872, "band_gap_with_spin_orbit_eV": 0.0, "states_at_fermi_level_with_spin_orbit_per_eV_per_atom": 0.65, "dimensions_of_bonding": 3, "is_polar": false, "nearest_neighbours_Å": {"Sc–Pd": 2.99, "Y–Au": 2.99, "Y–Pd": 2.99}, "neighbours": {"Y": "4 Pd at 2.99 Å, 4 Au at 2.99 Å and 6 Sc at 3.45 Å", "Sc": "4 Pd at 2.99 Å, 4 Au at 2.99 Å and 6 Y at 3.45 Å", "Pd": "4 Sc at 2.99 Å, 4 Y at 2.99 Å and 6 Au at 3.45 Å", "Au": "4 Y at 2.99 Å, 4 Sc at 2.99 Å and 6 Pd at 3.45 Å"}, "lowest_mixture_of_other_formulas": [{"formula": "YAu", "space_group": "Cmcm", "share_of_atoms": 0.5, "formation_energy_eV_per_atom": -0.957, "structure_is_from": "the Materials Project"}, {"formula": "ScPd", "space_group": "Pm-3m", "share_of_atoms": 0.5, "formation_energy_eV_per_atom": -0.908, "structure_is_from": "the Materials Project"}], "energy_above_that_mixture_meV_per_atom": 78}, "structure": {"cell": {"a": 6.897}, "sites": [["Y", "4a", 0, 0, 0], ["Sc", "4b", 0.5, 0.5, 0.5], ["Pd", "4c", 0.25, 0.25, 0.25], ["Au", "4d", 0.75, 0.75, 0.75]], "relaxed_in": "r²SCAN", "before_relaxation": {"source": "a calculated one from the Alexandria database", "space_group": "F-43m", "cell": {"a": 6.936}, "sites": [["Y", "4a", 0, 0, 0], ["Sc", "4b", 0.5, 0.5, 0.5], ["Pd", "4c", 0.25, 0.25, 0.25], ["Au", "4d", 0.75, 0.75, 0.75]]}}, "notes_on_the_results": {"notes": ["The formation energy is relative to hcp Y (ferromagnetic in r²SCAN, unlike the real metal; the moments lower that metal by about 40 meV per Y atom), hcp Sc (ferromagnetic in r²SCAN, unlike the real metal; the moments lower that metal by about 40 meV per Sc atom), fcc Pd (ferromagnetic in r²SCAN, unlike the real metal; the moments lower that metal by about 10 meV per Pd atom) and fcc Au.", "No lower state came from starting with parallel or opposed spins."]}, "run_times": {"relaxation_and_ground_state": ["The learned potential PET-MAD, first guess at the structure, which DFT may not use (4 atoms): 9 s on 4 vCPUs (AMD EPYC).", "Our DFT code, r²SCAN single point, 9 runs: from 2 s (4 atoms, 7×7×7 k-mesh, light settings) to 36 s (8 atoms, 256 k-points, spin-polarised, light settings) on 4 vCPUs, summing to 98 s.", "Our DFT code, r²SCAN relaxation, 2 runs (4 atoms, 4 steps): 10 s (8×8×8 k-mesh) and 30 s (14×14×14 k-mesh) on 4 vCPUs (Intel Xeon).", "Our DFT code, r²SCAN single point with band energies (4 atoms, 8×8×8 k-mesh, bands at 108 k-points): 17 s on 4 vCPUs (Intel Xeon).", "Our DFT code, r²SCAN single point with density of states (4 atoms, 12×12×12 k-mesh): 7 s on 4 vCPUs (AMD EPYC).", "Our DFT code, r²SCAN+SOC single point with density of states (4 atoms, 12×12×12 k-mesh): 8 s on 16 vCPUs (Intel Xeon).", "Together these used 14 vCPU-minutes."]}}